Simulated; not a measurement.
{"formula": "Mg2CoO4", "space_group": "Fd-3m", "property": "effective masses", "method": {"name": "r²SCAN+U without spin–orbit coupling or phonons, as the bare bands' conductivity masses, averaged over each edge's carriers at 300 K", "program": "The DFT code and BoltzTraP2 26.3.1"}, "notes": ["The distance to the next band is the least at one k-point, among the states within 0.1 eV of the edge.", "The masses are averaged over magnetic domains.", "The moments are held in their order, which a real crystal may have lost at 300 K. Another order, even of nearly the same energy, can halve or double a heavy mass.", "These masses can depend strongly on the U, and with the same U two codes differed by a quarter in one of our tests. Real carriers in such a crystal may hop as small polarons, which are left out.", "The remaining notes are on the crystal's structure and ground state.", "In our tests on oxides, the gap in r²SCAN with a U missed measured ones by 0.5 eV on average, and was about as often too wide as too narrow.", "r²SCAN+U can choose the wrong magnetic order, or give one to a crystal that really has none."], "caution": "Some of these results are doubtful; see the notes after them.", "structure": {"origin_choice": 2, "cell": {"a": 8.315}, "sites": [["Mg", "16c", 0, 0, 0], ["Co", "8b", 0.375, 0.375, 0.375], ["O", "32e", 0.2488, 0.2488, 0.2488]], "relaxed_in": "r²SCAN+U (U = 2.3 eV on Co)", "starting_structure": "a calculated one from the Open Quantum Materials Database"}, "values": {"electron_mass_mₑ": 6.2, "electron_density_of_states_mass_mₑ": 8.1, "effective_density_of_conduction_states_at_300_K_per_cm3": 5.7e+20, "distance_to_the_next_conduction_band_of_its_spin_eV": 0.0, "hole_mass_mₑ": 2.3, "hole_density_of_states_mass_mₑ": 3.6, "effective_density_of_valence_states_at_300_K_per_cm3": 1.7e+20, "distance_to_the_next_valence_band_of_its_spin_eV": 0.0}, "ground_state": {"method": "r²SCAN+U", "program": "dft", "energy_above_hull_meV_per_atom": 138, "magnetic_order": "antiferromagnetic"}, "notes_on_the_results": {"notes": ["The gap of these bands, 1.38 eV, is well under HSE06's, 2.58, but HSE06 can overstate the gaps of such compounds, so either may be the nearer.", "The magnetic cell is twice as large as the crystal's primitive cell. That folds the bands, so the next band can be the same one, brought from another wavevector."], "on_the_method": {"known_error": "We have no test on magnets or on bands as narrow as its electrons', whose masses depend strongly on the functional and the U, and whose real carriers often hop as small polarons."}}, "run_times": {"this_property": ["r²SCAN+U single point with band energies, 5 runs (28 atoms, 150 k-points, spin-polarised): from 22 s (bands at 48 k-points) to 81 s (bands at 320 k-points) on 16 vCPUs (AMD EPYC), summing to 4.6 min.", "BoltzTraP2, band interpolation and Boltzmann transport (28 atoms, 24 bands, 539 irreducible k-points): 12 s on 4 vCPUs (AMD EPYC).", "Together these used 75 vCPU-minutes."]}}